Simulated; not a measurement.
{"subject": "A step of wet etching: the Si–C bond of Si(OH)₂–CH₂ in the ring Si(OH)₂CH₂(SiH₂CH₂), attacked in water by water, with 3 further water molecules", "context": "The cluster is a free molecule that stands for one site of SiC or SiCO, with no lattice to hold it. The etchant is met in rinses and every aqueous bath. Clusters and etchants are crossed systematically, so this needn't be a workable etch, and one step's rate isn't a film's etch rate.", "cluster_smiles": "O[Si:1]1(O)C[SiH2][CH2:2]1", "etchant_smiles": "[OH2:3]", "numbered_atoms": "1 is the centre, 2 leaves it, and 3 or an atom like it attacks. Protons on N, O, S and halogens are free to move, so the names are of the starting forms.", "total_charge": 0, "method": {"search": "A learned potential (OrbMol-v2), with a correction for the solvent that we fitted to DFT, searched at random for the complexes, intermediates and saddles, with protons passing directly or by way of the other molecules. It kept only paths on which the named etchant breaks the named bond, though a water may bind the centre too, and which leave the cluster's other bonds whole. So an attack by another of the molecules, on another bond or on a capping group may be faster. Most of that search ran on a quicker network that we taught to copy the potential, which then refined the lowest. All structures are closed shells, so no path by way of radicals, or of the solid's own electrons and holes, was searched.", "structures_and_vibrations": "B3LYP-D4 in PySCF, in a C-PCM continuum of water with SMD's radii (but at least 2 Å for metals), then converged the lowest candidates, followed each saddle downhill to both its ends by relaxations in short steps, and gave the vibrations, by differences of its forces. Its basis is def2-SVP on H to F, and def2-TZVP on heavier atoms without the main groups' f functions, with diffuse functions on N, chalcogens and halogens. Every structure, vibration and energy here is from DFT or beyond. ", "energies": "Final energies are single points by PySCF, in the def2-TZVPD basis with density fitting, in SMD's continuum of water at 25 °C, with SMD18's radii for Br and I and at least 2 Å for each metal. Elements past Kr have def2's scalar-relativistic core potentials, and there is no other relativity, no spin–orbit coupling and no counterpoise correction. The second continuum is C-PCM, with 1.2 times the van der Waals radii (1.32 Å for H, and at least 2.4 Å for metals) and no surface tensions. The values in a vacuum are on the same structures. There most ions with two or more negative charges don't bind their last electrons, which only the basis holds in. CCSD(T) is a composite estimate of its basis limit in a vacuum, with ωB97M-V's solvation energy added: Hartree–Fock in quadruple zeta, MP2's correlation extrapolated from triple and quadruple zeta (both by PySCF), and Psi4's DLPNO-CCSD(T) less its local MP2 in triple zeta, with its normal cut-offs, but for a tight one on pairs and looser ones on triples. The bases are jun-cc-pV(n+d)Z for H, B to F and Al to Cl, cc-pwCVnZ for the d block, and aug-cc-pwCVnZ less its highest diffuse shell for the heavier p block, with core potentials from Cu on. The d block's outer cores and the heavier p block's d shells are correlated, and other cores are frozen. On 14 small reactions of ours, the local approximation was 0.014 eV (0.6% of their mean size) from canonical CCSD(T) on average, and at most 0.04 eV (3%), and bound every complex a little too weakly.", "charges_and_bond_orders": "Charges, Wiberg's bond orders (both in intrinsic atomic orbitals) and frontier levels are ωB97M-V's in SMD. Atoms are numbered by their lines in that point's own structure, and angles are in degrees.", "free_energies": "A free energy adds to each method's energy the zero-point and thermal terms of a rigid rotor and harmonic oscillator, with Grimme's free-rotor entropy for soft modes, at 1 mol/L. Each state is the lowest arrangement that was found for it, with no symmetry number or entropy of conformers, so values are for one bond. Changes of conformer and of hydrogen bonds, the moves of protons away from an intermediate's centre or within the reactants' and products' complexes, and a metal's uptake of water are all taken to be fast.", "barriers_and_rates": "The barrier is the largest rise in free energy along the path, from the separate reactants, their complex, or any intermediate that is reached before that rise's top. B3LYP-D4, with estimated thermal terms, judges which minima off the path are so reached. But where such a minimum seemed deep enough to raise the barrier, and its way in lay within about 30 kJ/mol of that top, ωB97M-V at 25 °C settles it for all methods. Every method's barrier is along the path that is lowest by ωB97M-V, which needn't be its own lowest. Rates are Eyring's, with no tunnelling or recrossing. The continuum is that of pure water at 25 °C at every temperature, which is a rough stand-in for a hot or concentrated bath, and its own entropy is counted in the energy. Bringing molecules together costs a gas's entropy here, so a barrier from the separate reactants probably grows too fast with temperature, by roughly 15 kJ/mol in 100 K, and these rates give no reliable activation energy."}, "known_errors": "These calculations missed their check against measurements, in every method. On 31 measured rates of molecules in water, ωB97M-V's barriers are 13 kJ/mol (17%) off on average, which is over a hundredfold in rate. It orders 49 of 53 clearly different pairs of molecules' rates rightly, but its differences are about as far off as the measured ones are large. Against 19 etch rates of Si, Ge and their compounds, each taken as one site's barrier, it's 27 kJ/mol (30%) off, and orders only 16 of 21 clear pairs rightly, so it doesn't predict selectivities. Its 22 activation energies are 30 kJ/mol (51%) too low on average. No molecule tested an oxidation, fluoride's attack on Si, or any bond of Si or Ge but Si–O, and nothing tested HfO₂, ZrO₂, a low-k film or any III–V compound but AlN. In our own tests, three new searches in place of the one, with an earlier and less thorough way of following them up, moved 102 barriers by 4 kJ/mol (6%) on average, 13 of them by over 10, and by at most 26. Converging and vibrating the structures again in a triple-zeta basis on every atom moved 21 smaller cases' barriers by 1.2 kJ/mol (1.4%) on average, and by at most 4. The forces leave out the grid's response. Adding it, on a finer grid, moved 34 structures' free energies by 0.3 kJ/mol on average (0.4% of a typical barrier), and by at most 3.", "separate_reactants": {"about": "The zero of every level is the cluster alone at 1 mol/L, and the etchant together with its waters at 13.8 mol/L, which is pure water's 55.3 shared among such clusters, each in the continuum.", "cluster": {"centre": "Si2", "centre's_charge": 1.72, "centre's_neighbours": [{"atoms": "Si2–C6", "group": "CH₂(Si), which leaves", "length_ang": 1.874, "bond_order": 0.78, "charge": -1.14}, {"atoms": "Si2–O1", "group": "OH", "length_ang": 1.655, "bond_order": 0.76, "charge": -0.9, "hydrogen_bonds_accepted": 0, "angle_from_the_leaving_atom": 110}, {"atoms": "Si2–O3", "group": "OH", "length_ang": 1.656, "bond_order": 0.76, "charge": -0.91, "hydrogen_bonds_accepted": 0, "angle_from_the_leaving_atom": 115}, {"atoms": "Si2–C4", "group": "CH₂(Si)", "length_ang": 1.874, "bond_order": 0.78, "charge": -1.14, "angle_from_the_leaving_atom": 94}], "highest_filled_eV": -10.122, "lowest_empty_eV": 0.829}, "etchant_with_its_waters": {"molecules": "4 H₂O", "highest_filled_eV": -11.552}}, "mechanism": "direct: no adduct of the new group was found to lie on the path", "lowest_path_found": [{"point": "the reactants' complex", "molecules": "Si₂C₂H₈O₂ + 4 H₂O", "free_energy_at_25_C_kJ_per_mol": {"ωB97M-V": 14.6, "PBE0-D3(BJ)": 10.2, "r²SCAN-D4": 9.2, "LC-ωPBE-D3(BJ)": 15.4, "CCSD(T)": 16.2, "ωB97M-V in C-PCM": 12.2}, "energy_without_thermal_terms_by_ωB97M-V_kJ_per_mol": -35.1, "centre": "Si2", "centre's_charge": 1.7, "centre's_neighbours": [{"atoms": "Si2–C6", "group": "CH₂(Si), which leaves", "length_ang": 1.878, "bond_order": 0.78, "charge": -1.12}, {"atoms": "Si2–O1", "group": "OH", "length_ang": 1.656, "bond_order": 0.75, "charge": -0.9, "hydrogen_bonds_accepted": 1, "angle_from_the_leaving_atom": 114}, {"atoms": "Si2–O3", "group": "OH", "length_ang": 1.647, "bond_order": 0.78, "charge": -0.92, "hydrogen_bonds_accepted": 0, "angle_from_the_leaving_atom": 112}, {"atoms": "Si2–C4", "group": "CH₂(Si)", "length_ang": 1.88, "bond_order": 0.77, "charge": -1.13, "angle_from_the_leaving_atom": 93}]}, {"point": "saddle 1", "what": "Between the two ends of its descents, Si2–O10 forms, Si2–C6 breaks, H11 moves from O9 to O3, H12 moves from O3 to C6, H20 moves from O7 to O9 and H26 moves from O10 to O7.", "unstable_mode_per_cm": "202i", "that_mode_mostly_changes": ["Si2–C6"], "free_energy_at_25_C_kJ_per_mol": {"ωB97M-V": 123.2, "PBE0-D3(BJ)": 119.4, "r²SCAN-D4": 111.6, "LC-ωPBE-D3(BJ)": 132.4, "CCSD(T)": 130.9, "ωB97M-V in C-PCM": 128.0}, "energy_without_thermal_terms_by_ωB97M-V_kJ_per_mol": 66.3, "centre": "Si2", "centre's_charge": 1.77, "centre's_neighbours": [{"atoms": "Si2–C6", "group": "CH₂(Si), which leaves", "length_ang": 2.719, "bond_order": 0.19, "charge": -1.25}, {"atoms": "Si2–O1", "group": "OH", "length_ang": 1.676, "bond_order": 0.7, "charge": -0.88, "hydrogen_bonds_accepted": 1, "angle_from_the_leaving_atom": 81}, {"atoms": "Si2–O3", "group": "OH", "length_ang": 1.673, "bond_order": 0.7, "charge": -0.88, "hydrogen_bonds_accepted": 1, "angle_from_the_leaving_atom": 82}, {"atoms": "Si2–C4", "group": "CH₂(Si)", "length_ang": 1.855, "bond_order": 0.8, "charge": -1.14, "angle_from_the_leaving_atom": 76}, {"atoms": "Si2–O10", "group": "OH", "length_ang": 1.708, "bond_order": 0.64, "charge": -0.85, "hydrogen_bonds_accepted": 1, "angle_from_the_leaving_atom": 177}], "other_changing_bonds": [{"atoms": "O7–H20", "length_ang": 1.03, "bond_order": 0.65}, {"atoms": "O7–H26", "length_ang": 1.027, "bond_order": 0.65}, {"atoms": "O9–H20", "length_ang": 1.545, "bond_order": 0.18}, {"atoms": "O10–H26", "length_ang": 1.55, "bond_order": 0.17}]}, {"point": "the products' complex", "molecules": "Si₂C₂H₁₀O₃ + 3 H₂O", "free_energy_at_25_C_kJ_per_mol": {"ωB97M-V": -147.1, "PBE0-D3(BJ)": -140.2, "r²SCAN-D4": -151.4, "LC-ωPBE-D3(BJ)": -144.9, "CCSD(T)": -146.8, "ωB97M-V in C-PCM": -146.6}, "energy_without_thermal_terms_by_ωB97M-V_kJ_per_mol": -203.6, "centre": "Si2", "centre's_charge": 1.82, "centre's_neighbours": [{"atoms": "Si2–C6", "group": "CH₃(Si), which leaves", "length_ang": 3.739, "bond_order": 0, "charge": -0.89}, {"atoms": "Si2–O1", "group": "OH", "length_ang": 1.671, "bond_order": 0.69, "charge": -0.89, "hydrogen_bonds_accepted": 1}, {"atoms": "Si2–O3", "group": "OH", "length_ang": 1.64, "bond_order": 0.78, "charge": -0.93, "hydrogen_bonds_accepted": 0}, {"atoms": "Si2–C4", "group": "CH₂(Si)", "length_ang": 1.843, "bond_order": 0.8, "charge": -1.13}, {"atoms": "Si2–O8", "group": "OH", "length_ang": 1.642, "bond_order": 0.77, "charge": -0.94, "hydrogen_bonds_accepted": 0}]}], "barrier": {"at_25_C_kJ_per_mol": {"ωB97M-V": 123.2, "PBE0-D3(BJ)": 119.4, "r²SCAN-D4": 111.6, "LC-ωPBE-D3(BJ)": 132.4, "CCSD(T)": 130.9, "ωB97M-V in C-PCM": 128.0}, "range_over_the_methods_kJ_per_mol": 20.8, "that_range_as_percent_of_ωB97M-V's_barrier": 17, "by_ωB97M-V_it_runs": "from the separate reactants to saddle 1", "its_parts_by_ωB97M-V_kJ_per_mol": {"energy_in_a_vacuum": 73.8, "the_continuum": -7.5, "zero_point_energy": 7.3, "thermal_enthalpy": -4.5, "minus_T_times_entropy": 54.1}, "the_same_rise_by_the_structures'_B3LYP-D4_kJ_per_mol": 131.1}, "rates": [{"celsius": 25, "barrier_by_ωB97M-V_kJ_per_mol": 123.2, "log10_of_the_rate_per_second_in_pure_water": {"ωB97M-V": -8.8, "PBE0-D3(BJ)": -8.1, "r²SCAN-D4": -6.8, "LC-ωPBE-D3(BJ)": -10.4, "CCSD(T)": -10.1, "ωB97M-V in C-PCM": -9.6}}, {"celsius": 80, "barrier_by_ωB97M-V_kJ_per_mol": 133.6, "log10_of_the_rate_per_second_in_pure_water": {"ωB97M-V": -6.9, "PBE0-D3(BJ)": -6.3, "r²SCAN-D4": -5.2, "LC-ωPBE-D3(BJ)": -8.3, "CCSD(T)": -8.0, "ωB97M-V in C-PCM": -7.6}}, {"celsius": 160, "barrier_by_ωB97M-V_kJ_per_mol": 148.9, "log10_of_the_rate_per_second_in_pure_water": {"ωB97M-V": -5.0, "PBE0-D3(BJ)": -4.5, "r²SCAN-D4": -3.6, "LC-ωPBE-D3(BJ)": -6.1, "CCSD(T)": -5.9, "ωB97M-V in C-PCM": -5.6}}], "another_path": {"mechanism": "associative: the centre takes a new group, and the bond breaks afterwards", "points": ["the reactants' complex", {"point": "saddle 2", "what": "Between the two ends of its descents, Si2–O10 forms and H22 moves from O10 to O7.", "unstable_mode_per_cm": "561i", "that_mode_mostly_changes": ["O7–H22", "O10–H22"], "free_energy_at_25_C_kJ_per_mol": {"ωB97M-V": 99.3, "PBE0-D3(BJ)": 93.8, "r²SCAN-D4": 84.5, "LC-ωPBE-D3(BJ)": 99.7, "CCSD(T)": 104.9, "ωB97M-V in C-PCM": 100.9}, "energy_without_thermal_terms_by_ωB97M-V_kJ_per_mol": 45.6, "note": "By ωB97M-V, with the thermal terms, it lies under a neighbouring minimum, and so is no barrier from that side.", "centre": "Si2", "centre's_charge": 1.67, "centre's_neighbours": [{"atoms": "Si2–C6", "group": "CH₂(Si), which leaves", "length_ang": 1.993, "bond_order": 0.67, "charge": -1.12}, {"atoms": "Si2–O1", "group": "OH", "length_ang": 1.712, "bond_order": 0.65, "charge": -0.88, "hydrogen_bonds_accepted": 1, "angle_from_the_leaving_atom": 97}, {"atoms": "Si2–O3", "group": "OH", "length_ang": 1.769, "bond_order": 0.57, "charge": -0.89, "hydrogen_bonds_accepted": 1, "angle_from_the_leaving_atom": 170}, {"atoms": "Si2–C4", "group": "CH₂(Si)", "length_ang": 1.934, "bond_order": 0.73, "charge": -1.11, "angle_from_the_leaving_atom": 84}, {"atoms": "Si2–O10", "group": "OH₂", "length_ang": 1.807, "bond_order": 0.52, "charge": -0.75, "hydrogen_bonds_accepted": 0, "angle_from_the_leaving_atom": 91}], "other_changing_bonds": [{"atoms": "O7–H22", "length_ang": 1.229, "bond_order": 0.4}, {"atoms": "O10–H22", "length_ang": 1.193, "bond_order": 0.43}]}, {"point": "intermediate 1", "what": "an adduct", "molecules": "Si₂C₂H₉O₃⁻ + H₃O⁺ + 2 H₂O", "free_energy_at_25_C_kJ_per_mol": {"ωB97M-V": 105.6, "PBE0-D3(BJ)": 99.5, "r²SCAN-D4": 90.3, "LC-ωPBE-D3(BJ)": 106.6, "CCSD(T)": 110.8, "ωB97M-V in C-PCM": 109.1}, "energy_without_thermal_terms_by_ωB97M-V_kJ_per_mol": 42.4, "centre": "Si2", "centre's_charge": 1.67, "centre's_neighbours": [{"atoms": "Si2–C6", "group": "CH₂(Si), which leaves", "length_ang": 2.022, "bond_order": 0.63, "charge": -1.12}, {"atoms": "Si2–O1", "group": "OH", "length_ang": 1.794, "bond_order": 0.53, "charge": -0.89, "hydrogen_bonds_accepted": 1, "angle_from_the_leaving_atom": 176}, {"atoms": "Si2–O3", "group": "OH", "length_ang": 1.744, "bond_order": 0.61, "charge": -0.84, "hydrogen_bonds_accepted": 1, "angle_from_the_leaving_atom": 93}, {"atoms": "Si2–C4", "group": "CH₂(Si)", "length_ang": 1.929, "bond_order": 0.73, "charge": -1.11, "angle_from_the_leaving_atom": 84}, {"atoms": "Si2–O8", "group": "OH", "length_ang": 1.724, "bond_order": 0.64, "charge": -0.88, "hydrogen_bonds_accepted": 1, "angle_from_the_leaving_atom": 94}]}, {"point": "saddle 3", "what": "Between the two ends of its descents, Si2–C6 breaks, H22 moves from O7 to O10 and H25 moves from O10 to C6.", "unstable_mode_per_cm": "214i", "that_mode_mostly_changes": ["Si2–C6"], "free_energy_at_25_C_kJ_per_mol": {"ωB97M-V": 126.9, "PBE0-D3(BJ)": 122.9, "r²SCAN-D4": 114.7, "LC-ωPBE-D3(BJ)": 135.7, "CCSD(T)": 134.8, "ωB97M-V in C-PCM": 132.6}, "energy_without_thermal_terms_by_ωB97M-V_kJ_per_mol": 70.7, "centre": "Si2", "centre's_charge": 1.76, "centre's_neighbours": [{"atoms": "Si2–C6", "group": "CH₂(Si), which leaves", "length_ang": 2.67, "bond_order": 0.22, "charge": -1.24}, {"atoms": "Si2–O1", "group": "OH", "length_ang": 1.682, "bond_order": 0.69, "charge": -0.88, "hydrogen_bonds_accepted": 1, "angle_from_the_leaving_atom": 85}, {"atoms": "Si2–O3", "group": "OH", "length_ang": 1.699, "bond_order": 0.66, "charge": -0.88, "hydrogen_bonds_accepted": 1, "angle_from_the_leaving_atom": 174}, {"atoms": "Si2–C4", "group": "CH₂(Si)", "length_ang": 1.859, "bond_order": 0.8, "charge": -1.13, "angle_from_the_leaving_atom": 76}, {"atoms": "Si2–O10", "group": "OH", "length_ang": 1.686, "bond_order": 0.68, "charge": -0.86, "hydrogen_bonds_accepted": 1, "angle_from_the_leaving_atom": 79}]}, "the products' complex"], "barrier_at_25_C_kJ_per_mol": {"ωB97M-V": 126.9, "PBE0-D3(BJ)": 122.9, "r²SCAN-D4": 114.7, "LC-ωPBE-D3(BJ)": 135.7, "CCSD(T)": 134.8, "ωB97M-V in C-PCM": 132.6}}, "net_reaction": {"about": "That bond's reaction with the neutral reagent, between separate molecules in the continuum with no explicit water, each at 1 mol/L but for water, which is pure. Against eight measured equilibria, ωB97M-V's net reactions are 28 kJ/mol (109%) too favourable for the four in which HF replaces a borate's OH, and 6 (47%) off on average for the rest.", "smiles": "O + O[Si]1(O)C[SiH2]C1 >> C[SiH2]C[Si](O)(O)O", "free_energy_at_25_C_kJ_per_mol": {"ωB97M-V": -151.0, "PBE0-D3(BJ)": -143.6, "r²SCAN-D4": -154.5, "LC-ωPBE-D3(BJ)": -149.1, "CCSD(T)": -150.7, "ωB97M-V in C-PCM": -151.0}, "energy_without_thermal_terms_by_ωB97M-V_kJ_per_mol": -186.7}, "other_saddles_or_held_points": {"about": "These are the structures' own B3LYP-D4 energies, with no thermal terms, above the reactants' complex. None is on the paths above.", "list": [{"between": ["the products' complex", "an intermediate with the bond broken and nothing in its place"], "is_a_saddle": false, "energy_kJ_per_mol": 22.7, "changing_bonds_ang": ["Si–O 3.37"]}, {"between": ["the reactants' complex", "an intermediate with the bond broken and nothing in its place"], "is_a_saddle": true, "energy_kJ_per_mol": 133.8, "changing_bonds_ang": ["Si–C 2.06", "C–H 1.32", "O–H 1.35"]}]}, "starts_in_the_search": 7889, "series": ["Si(OH)₂ in a ring of CH₂ and SiH₂, in which what changes is the ring's size", "Si(OH)₂–CH₂ in the ring Si(OH)₂CH₂(SiH₂CH₂) with each etchant"], "structures_ang": {"the separate cluster": ["O -1.714 1.531 0.023", "Si -0.494 0.537 -0.489", "O -0.257 0.656 -2.123", "C -0.641 -1.275 -0.031", "Si 0.983 -1.063 0.940", "C 1.034 0.803 0.562", "H -2.599 1.409 -0.355", "H 0.000 1.516 -2.490", "H -1.506 -1.510 0.609", "H -0.609 -1.992 -0.866", "H 0.877 -1.388 2.385", "H 2.122 -1.815 0.354", "H 0.872 1.437 1.448", "H 1.932 1.156 0.031"], "the reactants' complex": ["O -0.706 -0.438 0.827", "Si 0.606 -0.859 -0.090", "O 0.899 0.277 -1.246", "C 2.014 -1.308 1.073", "Si 1.719 -3.119 0.578", "C 0.521 -2.595 -0.802", "O -2.951 0.173 -0.480", "O -2.199 2.554 -1.588", "O 0.282 2.808 -0.410", "O -0.373 1.998 2.100", "H -1.562 -0.259 0.342", "H 0.768 1.225 -0.996", "H 1.898 -1.048 2.135", "H 2.992 -0.941 0.719", "H 1.061 -3.912 1.648", "H 2.927 -3.849 0.114", "H -0.466 -3.081 -0.825", "H 0.980 -2.672 -1.802", "H -2.712 1.020 -0.939", "H -3.148 -0.455 -1.191", "H -1.297 2.717 -1.224", "H -2.077 2.502 -2.548", "H 0.119 2.661 0.558", "H 0.860 3.582 -0.480", "H 0.342 1.943 2.751", "H -0.498 1.075 1.775"], "saddle 1": ["O -0.416 -0.135 -1.439", "Si -0.612 0.190 0.193", "O 0.822 0.470 1.010", "C -2.132 1.137 0.675", "Si -1.502 2.913 0.494", "C -0.141 2.718 -0.688", "O 1.075 -3.039 0.212", "O 1.090 -2.283 -2.233", "O 2.768 -1.437 1.261", "O -0.821 -1.405 0.766", "H 2.128 -0.679 1.251", "H 1.139 1.331 0.671", "H -2.518 0.852 1.668", "H -2.920 0.923 -0.070", "H -0.983 3.346 1.831", "H -2.679 3.823 0.239", "H -0.452 2.724 -1.750", "H 0.718 3.401 -0.562", "H 1.146 -2.862 -0.799", "H 1.846 -2.516 0.649", "H 0.515 -1.493 -2.065", "H 0.596 -2.841 -2.853", "H -0.167 0.704 -1.871", "H 2.972 -1.597 2.195", "H -1.722 -1.759 0.734", "H 0.251 -2.488 0.480"], "the products' complex": ["O 0.772 0.620 0.638", "Si 0.203 -0.403 -0.555", "O 0.635 0.325 -1.960", "C 0.969 -2.075 -0.445", "Si 0.389 -3.210 0.936", "C 0.440 -2.378 2.611", "O -0.476 2.830 -2.088", "O -1.425 -0.557 -0.411", "O -2.782 1.693 -1.101", "O 0.836 3.357 0.219", "H 0.521 0.428 1.555", "H 0.275 1.228 -2.136", "H 0.801 -2.597 -1.403", "H 2.061 -1.941 -0.343", "H 1.256 -4.422 0.955", "H -0.995 -3.674 0.644", "H 0.174 -3.087 3.411", "H 1.450 -1.987 2.818", "H -0.387 3.472 -2.809", "H 0.026 3.197 -1.314", "H -1.979 0.243 -0.612", "H -0.270 -1.535 2.655", "H -3.100 2.212 -0.346", "H -2.039 2.221 -1.480", "H 0.886 2.394 0.427", "H 1.757 3.646 0.135"], "saddle 2": ["O -1.278 -0.397 0.847", "Si -0.123 0.669 0.170", "O -0.341 -0.008 -1.450", "C -0.817 2.416 -0.284", "Si -0.841 2.890 1.527", "C 0.414 1.551 1.875", "O 1.619 -2.448 -0.684", "O -0.798 -3.038 0.254", "O 0.975 -1.622 -3.123", "O 1.485 -0.149 0.062", "H -1.344 -0.340 1.811", "H -0.846 -3.540 1.081", "H -1.713 2.472 -0.923", "H -0.007 2.980 -0.784", "H -2.165 2.641 2.168", "H -0.460 4.295 1.860", "H 0.362 0.964 2.807", "H 1.429 1.982 1.799", "H 1.463 -2.349 -1.666", "H 0.758 -2.814 -0.323", "H -1.039 -2.107 0.498", "H 1.588 -1.279 -0.307", "H 0.327 -2.149 -3.615", "H -1.109 0.385 -1.886", "H 2.019 -0.023 0.861", "H 0.437 -0.981 -2.576"], "intermediate 1": ["O 0.785 -1.274 0.461", "Si 0.202 0.011 -0.648", "O 0.765 1.113 0.582", "C 1.155 -0.664 -2.184", "Si 0.120 0.395 -3.329", "C -0.332 1.505 -1.901", "O -2.258 -0.438 2.150", "O -1.414 -0.552 -0.435", "O -0.080 0.671 2.937", "O 1.325 -1.455 3.018", "H 0.759 -2.141 0.035", "H 0.625 2.032 0.312", "H 1.237 -1.755 -2.309", "H 2.181 -0.251 -2.138", "H 0.823 1.004 -4.499", "H -1.048 -0.353 -3.883", "H 0.383 2.349 -1.850", "H -1.351 1.923 -1.836", "H -2.013 -0.522 1.189", "H -3.055 0.115 2.168", "H -2.060 -0.014 -0.915", "H 1.202 -1.453 2.016", "H 0.281 0.941 1.999", "H -1.007 0.279 2.729", "H 0.504 -0.146 3.158", "H 2.273 -1.321 3.171"], "saddle 3": ["O -1.365 -0.423 0.579", "Si -0.260 0.629 -0.128", "O -0.463 0.164 -1.749", "C -0.630 2.450 -0.053", "Si -0.730 2.683 1.818", "C 0.312 1.312 2.390", "O 1.627 -2.396 -0.733", "O -0.604 -3.086 0.327", "O 0.803 -1.817 -3.069", "O 1.335 0.091 -0.016", "H -1.306 -0.325 1.545", "H -1.183 -3.572 -0.281", "H -1.509 2.734 -0.656", "H 0.246 2.984 -0.464", "H -2.155 2.478 2.233", "H -0.438 4.120 2.167", "H 0.010 0.817 3.330", "H 1.390 1.558 2.444", "H 1.397 -2.278 -1.734", "H 0.772 -2.789 -0.311", "H -0.996 -2.180 0.397", "H 1.638 -1.434 -0.397", "H 1.472 -1.457 -3.671", "H -1.247 0.517 -2.193", "H 1.564 0.252 0.924", "H 0.318 -1.031 -2.699"]}, "run_times": ["search by a learned potential (OrbMol-v2) plus a model of solvation (26 atoms): 694 s on 32 vCPUs (Intel Xeon).", "convergence of saddles, with the descents to their ends, by B3LYP-D4 in C-PCM water, in PySCF, 5 runs (26 atoms): 501 to 633 s each on 8 vCPUs (AMD EPYC, Intel Xeon).", "relaxation of the lowest candidates by B3LYP-D4 in C-PCM water, in PySCF, 3 runs (26 atoms): 306 to 413 s each on 8 vCPUs (AMD EPYC, Intel Xeon).", "vibrations by B3LYP-D4 in C-PCM water, in PySCF, 7 runs (17 to 26 atoms): 196 to 834 s each on 16 vCPUs (AMD EPYC, Intel Xeon).", "def2-TZVPD single points in PySCF, in four functionals in SMD water, and in ωB97M-V also in C-PCM and a vacuum, 11 runs (3 to 26 atoms): 18 to 784 s each on 4 vCPUs (AMD EPYC).", "search by a learned potential (OrbMol-v2) plus a model of solvation, 3 runs (12 to 17 atoms): 102 to 287 s each on 16 vCPUs (AMD EPYC, Intel Xeon).", "relaxation of the lowest candidates by B3LYP-D4 in C-PCM water, in PySCF, 4 runs (3 to 17 atoms): 17 to 201 s each on 4 vCPUs (AMD EPYC, Intel Xeon).", "vibrations by B3LYP-D4 in C-PCM water, in PySCF, 3 runs (3 to 14 atoms): 7 to 235 s each on 4 vCPUs (AMD EPYC, Intel Xeon).", "search by a learned potential (OrbMol-v2) plus a model of solvation (3 atoms): 10 s on 4 vCPUs (AMD EPYC)."]}